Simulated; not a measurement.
{"formula": "ZrIr2Si2", "space_group": "I4/mmm", "property": "plasma frequency and Fermi velocity", "method": {"name": "r²SCAN", "program": "The DFT code and BoltzTraP2 26.3.1", "known_error": "In our tests on 28 metals, its plasma frequencies missed the measured ones by 13% in the median and were mostly too high, most of all in the magnets Fe and FeSn, at 1.7 and 2.6 times the measured."}, "notes": ["BoltzTraP2 interpolated the bands from 264 irreducible k-points. The sums over the Fermi surface are at 300 K, without spin–orbit coupling. The plasma frequency is Drude's, unscreened. All electrons are taken to have one mean free path λ, which isn't calculated. Correlations that make electrons heavier are left out."], "values": {"plasma_frequency_eV": 5.17, "rms_fermi_velocity_1e5_m_per_s": 7.12, "resistivity_times_mean_free_path_1e-16_ohm_m2": 13.5, "lowest_plasma_frequency_eV": 4.51, "highest_plasma_frequency_eV": 6.28, "resistivity_times_mean_free_path_along_best_axis_1e-16_ohm_m2": 9.48, "resistivity_times_mean_free_path_along_worst_axis_1e-16_ohm_m2": 17.1}, "structure": {"cell": {"a": 3.965, "c": 9.845}, "sites": [["Zr", "2a", 0, 0, 0], ["Ir", "4d", 0, 0.5, 0.25], ["Si", "4e", 0, 0, 0.3831]], "relaxed_in": "r²SCAN", "starting_structure": "a calculated one from the Open Quantum Materials Database"}, "ground_state": {"method": "r²SCAN", "program": "dft", "energy_above_hull_meV_per_atom": 17, "magnetic_order": "none"}, "notes_on_the_results": {"notes": ["The plasma frequency is 4.51 eV in the ab plane and 6.28 along c, with a root mean square of 5.17. On their own k-mesh, these sums have 0.31 states per eV and atom at the Fermi level.", "The resistivity times λ is 17.1 × 10⁻¹⁶ Ω m² in the ab plane and 9.48 along c, with a harmonic mean of 13.5."]}, "run_times": {"this_property": ["r²SCAN single point with band energies, 3 runs (5 atoms, 576 k-points): from 12 s (bands at 100 k-points) to 18 s (bands at 320 k-points) on 4 vCPUs (Intel Xeon), summing to 45 s.", "BoltzTraP2, band interpolation and Boltzmann transport, 2 runs (5 atoms, 3 bands): 7 s (100 irreducible k-points) and 7 s (264 irreducible k-points) on 4 vCPUs (AMD EPYC).", "Together these used 3.9 vCPU-minutes."]}}